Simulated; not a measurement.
{"formula": "La3AgSiS7", "space_group": "P6_3", "property": "surface energy and band edges", "of": {"face": "(1 1 -2 0)", "termination": "La, with S at 0.21 Å, La at 0.41 Å and 2 S at 0.67 Å beneath it as cut"}, "method": {"name": "r²SCAN on a slab, with HSE06 for the band edges that are marked so", "program": "dft", "known_error": "In our tests on ten faces, ionisation energies were on average 0.4 eV off in HSE06 and 0.8 in r²SCAN, and up to 1.1 and 1.7 too low (MgO), and seven faces' affinities 0.3 and 0.4 eV off on average, and up to 0.9 and 1.2; the surface energy is untested."}, "notes": ["The band edges are the crystal's own, and leave out the face's states in the gap.", "The cut breaks 15.1 La–S (2.92 to 3.15 Å) and 1.9 Ag–La (3.33 Å) bonds per nm², for the two new faces together.", "The Ag–La pairs were taken for bonds by their distances alone. Here those atoms are at most weakly bonded to each other, so those pairs are better read as contacts.", "The slab is bare and stoichiometric. A learned potential (PET-OMat) chose its cut and starting positions, from which r²SCAN relaxed it, with its middle held. A reconstruction may have been missed.", "The remaining notes are on the crystal's structure and ground state.", "r²SCAN puts Cu's and Ag's filled d levels too high, so such a compound's gap is typically 0.6 to 1.1 eV too narrow, and can close."], "caution": "Some of these results are doubtful; see the notes after them.", "structure": {"cell": {"a": 10.497, "c": 5.817}, "sites": [["Ag", "2a", 0, 0, 0], ["La", "6c", 0.121, 0.3596, 0.0363], ["Si", "2b", "1/3", "2/3", 0.6251], ["S", "2b", "1/3", "2/3", 0.2638], ["S", "6c", 0.0868, 0.2637, 0.5243], ["S", "6c", 0.1194, 0.5935, 0.7659]], "relaxed_in": "r²SCAN", "starting_structure": "a measured one from the Crystallography Open Database", "slab": {"atoms": 72, "thickness_A": 15.7, "surface_cell": {"a": 5.82, "b": 18.18, "gamma": 90.0}}}, "values": {"surface_energy_J_per_m2": 0.82, "ionisation_energy_eV": 4.44, "electron_affinity_eV": 2.18, "ionisation_energy_hse06_eV": 4.78, "electron_affinity_hse06_eV": 1.98, "gap_at_face_eV": 1.23, "filled_surface_states_above_valence_top_eV": 0.72, "empty_surface_states_below_conduction_bottom_eV": 0.31, "tensile_surface_stress_averaged_over_directions_N_per_m": 0.4, "outer_atoms_move_out_from_slab_middle_A": {"La": -0.36}}, "ground_state": {"method": "r²SCAN", "program": "dft", "energy_above_hull_meV_per_atom": 0, "magnetic_order": "none"}, "notes_on_the_results": {"notes": ["Relaxing forms new Ag–S bonds of 2.60 Å.", "It moves Ag atoms by up to 1.4 Å, so the values are of a face that has rearranged, and may no longer end as it was cut.", "Another cut of this face gives 0.83 J/m²."]}, "run_times": {"this_property": ["The learned potential PET-OMat, first guess at the structure, which DFT may not use (24 atoms): 8 s on 4 vCPUs (Intel Xeon).", "The learned potential PET-OMat, screening and relaxations of candidate slabs, 4 runs (at most 128 atoms): from 48 s (1 face) to 4.6 min (13 faces) on 16 vCPUs, summing to 8.3 min.", "r²SCAN relaxation in a fixed cell, 10 runs (cell with vacuum): from 36 s (48 atoms, 3 k-points, 6 steps) to 4.6 min (120 atoms, 4 k-points, 9 steps) on 16 vCPUs (AMD EPYC), summing to 15 min.", "r²SCAN single point, 24 runs: from 16 s (48 atoms, 3 k-points, cell with vacuum) to 12 min (120 atoms, 30 k-points, cell with vacuum) on 16 vCPUs (AMD EPYC), summing to 34 min.", "r²SCAN single point, 4 runs (24 atoms): from 16 s (20 k-points) to 49 s (40 k-points) on 4 vCPUs (AMD EPYC), summing to 2.2 min.", "r²SCAN single point with band energies, 5 runs (cell with vacuum): from 2.3 min (72 atoms, 8 k-points, bands at 13 k-points) to 9.2 min (120 atoms, 4 k-points, bands at 14 k-points) on 16 vCPUs (AMD EPYC), summing to 19 min.", "r²SCAN single point with band energies, 2 runs (24 atoms, bands at 1 k-point): 15 s (16 k-points) and 23 s (36 k-points) on 4 vCPUs (AMD EPYC).", "HSE06 single point with band energies (24 atoms, 36 k-points, bands at 2 k-points): 53 s on 32 vCPUs (Intel Xeon).", "HSE06 single point, 5 runs (cell with vacuum): from 12 min (48 atoms, 3 k-points) to 49 min (72 atoms, 2 k-points) on 16 vCPUs (AMD EPYC), summing to 2.7 h.", "Together these used 65 vCPU-hours.", "These runs were for 8 cuts of its faces together."]}}